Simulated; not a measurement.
{"series": "Core levels after adsorption of compounds of Ta on hydroxylated monoclinic HfO₂(-111), with 2.3 terminal OH and 2.3 bridging OH per nm²", "what_changes": "the ligands", "about": "These values are gathered from the members' own records, and the series may have further members that aren't given here. A pair of members is compared in the methods that have both. The methods disagree on it if two put it in opposite orders, each by more than any stated margin, and it's otherwise too close to tell if one is within that margin. Signs are counted likewise. A percentage is null where the mean size is within the margin. Agreement between methods doesn't show that they're right.", "quantities": [{"quantity": "Ta 4f7/2 binding energy from the clean face's vacuum level, in eV", "methods_and_checks": ["Plane-wave PAW DFT in VASP 6.6.1, as the difference of total energies with and without a core hole, corrected on a surface for the hole's periodic images. Each functional takes the same structure, which r²SCAN+rVV10 in our DFT code relaxed, mostly from a learned potential's proposal. Each element's binding energies are tied to one measured line, so the functionals' agreement on their size shows little, and it's their changes between members that test them. The runs have a frozen core, and on our test molecules r²SCAN's 2p shifts of Al, Si, P and S were on average 6 to 7% larger than all-electron PySCF's, by up to 0.6 eV, and some metals' were off by as large a share or more. A small shift whose initial- and final-state parts nearly cancel can be off by a larger one. A member with unlike atoms of an element gives the sort that its note names. Unless the quantity names an element, that atom can be of another element from one member to the next, as the one that binds comes first. Outside metals each face has its own zero, its vacuum level, so a change of binding energy between faces includes that of their potentials, and spectra wouldn't show it as it stands. Members can differ in their site and coverage, and their own records have the known errors."], "members": [{"member": "TaF5", "note": "4f7/2 of Ta in TaF5, bonded to 5 F, and to 2 O of the surface; its own record has a doubt; its sort is unchecked against measurements", "r²SCAN": 32.81, "HSE06": 32.95, "PBEsol": 32.15}, {"member": "TaCl5", "note": "4f7/2 of Ta in TaCl5, bonded to 5 Cl, and to O of the surface; its own record has a doubt; its sort is unchecked against measurements. Its energy was slow to settle, probably as electrons drifted into a level that the hole pulls down, so every functional's value may include some or all of that transfer.", "r²SCAN": 31.95, "HSE06": 32.05, "PBEsol": 31.29}, {"member": "Ta(NMe2)5", "note": "4f7/2 of Ta in Ta(NMe2)5, bonded to 5 N, and to O of the surface; its sort is unchecked against measurements", "r²SCAN": 29.17, "HSE06": 29.14, "PBEsol": 28.63}], "agreement": {"margin": 0.1, "all methods": {"on_each_member's_sign": {"agree": 3, "disagree": 0}, "on_each_pair's_order": {"agree": 3, "disagree": 0}}, "HSE06 against r²SCAN": {"on_each_member's_sign": {"agree": 3, "disagree": 0}, "on_each_pair's_order": {"agree": 3, "disagree": 0}, "mean_difference": 0.07, "mean_absolute_difference_as_percent_of_the_mean_size": 0.3, "mean_absolute_difference_in_changes_between_members_as_percent_of_their_mean_size": 4.7}, "PBEsol against r²SCAN": {"on_each_member's_sign": {"agree": 3, "disagree": 0}, "on_each_pair's_order": {"agree": 3, "disagree": 0}, "mean_difference": -0.62, "mean_absolute_difference_as_percent_of_the_mean_size": 2.0, "mean_absolute_difference_in_changes_between_members_as_percent_of_their_mean_size": 3.3}}}, {"quantity": "shift of the named atom's line from the free molecule's, in eV", "methods_and_checks": ["Plane-wave PAW DFT in VASP 6.6.1, as the difference of total energies with and without a core hole, corrected on a surface for the hole's periodic images. Each functional takes the same structure, which r²SCAN+rVV10 in our DFT code relaxed, mostly from a learned potential's proposal. Each element's binding energies are tied to one measured line, so the functionals' agreement on their size shows little, and it's their changes between members that test them. The runs have a frozen core, and on our test molecules r²SCAN's 2p shifts of Al, Si, P and S were on average 6 to 7% larger than all-electron PySCF's, by up to 0.6 eV, and some metals' were off by as large a share or more. A small shift whose initial- and final-state parts nearly cancel can be off by a larger one. A member with unlike atoms of an element gives the sort that its note names. Unless the quantity names an element, that atom can be of another element from one member to the next, as the one that binds comes first. Outside metals each face has its own zero, its vacuum level, so a change of binding energy between faces includes that of their potentials, and spectra wouldn't show it as it stands. Members can differ in their site and coverage, and their own records have the known errors."], "members": [{"member": "TaF5", "note": "4f7/2 of Ta in TaF5, bonded to 5 F, and to 2 O of the surface; counted from free TaF5's Ta bonded to 5 F; its own record has a doubt; its sort is unchecked against measurements", "r²SCAN": -3.17, "HSE06": -3.18, "PBEsol": -3.18}, {"member": "TaCl5", "note": "4f7/2 of Ta in TaCl5, bonded to 5 Cl, and to O of the surface; counted from free TaCl5's Ta bonded to 5 Cl; its own record has a doubt; its sort is unchecked against measurements. Its energy was slow to settle, probably as electrons drifted into a level that the hole pulls down, so every functional's value may include some or all of that transfer.", "r²SCAN": -1.9, "HSE06": -1.8, "PBEsol": -1.96}, {"member": "Ta(NMe2)5", "note": "4f7/2 of Ta in Ta(NMe2)5, bonded to 5 N, and to O of the surface; counted from free Ta(NMe2)5's Ta bonded to 5 N; its sort is unchecked against measurements", "r²SCAN": -0.2, "HSE06": -0.2, "PBEsol": -0.27}], "agreement": {"margin": 0.1, "all methods": {"on_each_member's_sign": {"agree": 3, "disagree": 0}, "on_each_pair's_order": {"agree": 3, "disagree": 0}}, "HSE06 against r²SCAN": {"on_each_member's_sign": {"agree": 3, "disagree": 0}, "on_each_pair's_order": {"agree": 3, "disagree": 0}, "mean_difference": 0.03, "mean_absolute_difference_as_percent_of_the_mean_size": 2.1, "mean_absolute_difference_in_changes_between_members_as_percent_of_their_mean_size": 3.7}, "PBEsol against r²SCAN": {"on_each_member's_sign": {"agree": 3, "disagree": 0}, "on_each_pair's_order": {"agree": 3, "disagree": 0}, "mean_difference": -0.0467, "mean_absolute_difference_as_percent_of_the_mean_size": 2.7, "mean_absolute_difference_in_changes_between_members_as_percent_of_their_mean_size": 2.0}}}, {"quantity": "shift from the substrate's own line, of a surface atom that the species has changed, in eV", "methods_and_checks": ["Plane-wave PAW DFT in VASP 6.6.1, as the difference of total energies with and without a core hole, corrected on a surface for the hole's periodic images. Each functional takes the same structure, which r²SCAN+rVV10 in our DFT code relaxed, mostly from a learned potential's proposal. Each element's binding energies are tied to one measured line, so the functionals' agreement on their size shows little, and it's their changes between members that test them. The runs have a frozen core, and on our test molecules r²SCAN's 2p shifts of Al, Si, P and S were on average 6 to 7% larger than all-electron PySCF's, by up to 0.6 eV, and some metals' were off by as large a share or more. A small shift whose initial- and final-state parts nearly cancel can be off by a larger one. A member with unlike atoms of an element gives the sort that its note names. Unless the quantity names an element, that atom can be of another element from one member to the next, as the one that binds comes first. Outside metals each face has its own zero, its vacuum level, so a change of binding energy between faces includes that of their potentials, and spectra wouldn't show it as it stands. Members can differ in their site and coverage, and their own records have the known errors."], "members": [{"member": "TaF5", "note": "4f7/2 of surface Hf bonded to 6 O, and to F of the species; its own record has a doubt; its sort is unchecked against measurements", "r²SCAN": 0.4, "HSE06": 0.43, "PBEsol": 0.37}, {"member": "TaCl5", "note": "4f7/2 of surface Hf bonded to 6 O, and to Cl of the species; its sort is unchecked against measurements", "r²SCAN": 0.21, "HSE06": 0.23, "PBEsol": 0.17}, {"member": "Ta(NMe2)5", "note": "1s of surface O bonded to H and Hf, and to Ta of the species; its sort is unchecked against measurements", "r²SCAN": 0.74, "HSE06": 0.71, "PBEsol": 0.57}], "agreement": {"margin": 0.1, "all methods": {"on_each_member's_sign": {"agree": 3, "disagree": 0}, "on_each_pair's_order": {"agree": 3, "disagree": 0}}, "HSE06 against r²SCAN": {"on_each_member's_sign": {"agree": 3, "disagree": 0}, "on_each_pair's_order": {"agree": 3, "disagree": 0}, "mean_difference": 0.00667, "mean_absolute_difference_as_percent_of_the_mean_size": 5.9, "mean_absolute_difference_in_changes_between_members_as_percent_of_their_mean_size": 11.3}, "PBEsol against r²SCAN": {"on_each_member's_sign": {"agree": 3, "disagree": 0}, "on_each_pair's_order": {"agree": 3, "disagree": 0}, "mean_difference": -0.08, "mean_absolute_difference_as_percent_of_the_mean_size": 17.8, "mean_absolute_difference_in_changes_between_members_as_percent_of_their_mean_size": 26.4}}}]}